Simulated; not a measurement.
{"formula": "BaSr2OsO6(O2)", "space_group": "P2/m", "property": "effective masses", "method": {"name": "r²SCAN without spin–orbit coupling or phonons, as the bare bands' conductivity masses, averaged over each edge's carriers at 300 K", "program": "The DFT code and BoltzTraP2 26.3.1"}, "notes": ["A carrier's mass is the harmonic mean over directions.", "The distance to the next band is the least at one k-point, among the states within 0.1 eV of the edge.", "Spin–orbit coupling on its heavy atoms can change the masses markedly.", "Coordinates of k are in the reciprocal axes of the conventional cell."], "caution": "Some of these results are doubtful; see the notes after them.", "structure": {"cell": {"a": 4.464, "b": 5.429, "c": 7.19, "beta": 107.96}, "sites": [["Ba", "1a", 0, 0, 0], ["Sr", "2n", 0.3275, 0.5, 0.7082], ["Os", "1g", 0.5, 0, 0.5], ["O", "2m", 0.3917, 0, 0.733], ["O", "2n", 0.167, 0.5, 0.0079], ["O", "4o", 0.2093, 0.242, 0.392]], "relaxed_in": "r²SCAN", "starting_structure": "a calculated one from the Alexandria database"}, "values": {"electron_mass_mₑ": 1.3, "electron_masses_by_direction_mₑ": {"at 3° from a": 0.7, "along b": 2.1, "at 3° from the normal to the ab plane": 2.2}, "electron_density_of_states_mass_mₑ": 1.6, "effective_density_of_conduction_states_at_300_K_per_cm3": 4.9e+19, "conduction_bottom_at": "Γ", "distance_to_the_next_conduction_band_eV": 0.32, "hole_mass_mₑ": 4.9, "hole_masses_by_direction_mₑ": {"at 16° from [10−1]": 3.6, "at 11° from [101]": 4.7, "along b": 8.0}, "hole_density_of_states_mass_mₑ": 5.9, "effective_density_of_valence_states_at_300_K_per_cm3": 3.6e+20, "valence_top_at": "zone-boundary point k = (0.5, 0.5, −0.5)", "distance_to_the_next_valence_band_eV": 0.13}, "ground_state": {"method": "r²SCAN", "program": "dft", "energy_above_hull_meV_per_atom": 9, "magnetic_order": "none"}, "notes_on_the_results": {"notes": ["HSE06 puts the valence top at zone-boundary point k = (0, 0.5, 0), so the holes' masses may differ from these.", "The gap of these bands, 0.39 eV, is well under HSE06's with spin–orbit coupling, 1.10, but HSE06 can overstate the gaps of such compounds, so either may be the nearer.", "The remaining notes are on the crystal's structure and ground state.", "In r²SCAN, a gap as narrow as this crystal's is often half the real one, or less."], "on_the_method": {"known_error": "We have no test on bands as narrow as its holes', whose masses depend strongly on the functional, and whose real carriers often hop as small polarons."}}, "run_times": {"this_property": ["r²SCAN single point with band energies, 5 runs (12 atoms, 144 k-points): from 11 s (bands at 268 k-points) to 20 s (bands at 320 k-points) on 16 vCPUs (Intel Xeon), summing to 72 s.", "BoltzTraP2, band interpolation and Boltzmann transport (12 atoms, 4 bands, 621 irreducible k-points): 6 s on 4 vCPUs (AMD EPYC).", "Together these used 20 vCPU-minutes."]}}